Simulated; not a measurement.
{"formula": "Au3InSn2", "space_group": "I4/mmm", "property": "electric field gradients and quadrupole couplings", "method": {"name": "r²SCAN", "program": "dft", "known_error": "These runs use's own PAW data, which differ from the ground state's."}, "notes": ["The gradients are for atoms at rest. Vzz is the tensor's principal value of largest size. A coupling is the size of eQVzz/h, for the isotope's tabulated quadrupole moment Q (Stone, IAEA, INDC(NDS)-0833, 2021). A site's number counts its element's sites in the structure's order.", "Spin–orbit coupling is left out, which can move the gradients at and beside Au, In and Sn. In our tests it moved some heavy elements' by next to nothing, and Bi's in Bi₂Se₃ by over half."], "caution": "Some of these results are doubtful; see the notes after them.", "structure": {"cell": {"a": 4.034, "c": 16.976}, "sites": [["Au", "2a", 0, 0, 0], ["Au", "4e", 0, 0, 0.3325], ["In", "2b", 0, 0, 0.5], ["Sn", "4e", 0, 0, 0.165]], "relaxed_in": "r²SCAN", "starting_structure": "a calculated one from the Alexandria database"}, "values": {"sites": {"Au1": {"Vzz_1e21_V_per_m2": -6.38, "asymmetry": 0.0, "Vzz_axis": "along c (towards a neighbouring Sn)", "isotope": "197Au", "quadrupole_coupling_size_MHz": 84.4, "highest_NQR_line_MHz": 42.2}, "Au2": {"Vzz_1e21_V_per_m2": 1.63, "asymmetry": 0.0, "Vzz_axis": "along c (along its bonds to In and Sn)", "isotope": "197Au", "quadrupole_coupling_size_MHz": 21.6, "highest_NQR_line_MHz": 10.8}, "In": {"Vzz_1e21_V_per_m2": -1.31, "asymmetry": 0.0, "isotope": "115In", "quadrupole_coupling_size_MHz": 24.4, "highest_NQR_line_MHz": 4.06}, "Sn": {"Vzz_1e21_V_per_m2": -1.48, "asymmetry": 0.0}}}, "ground_state": {"method": "r²SCAN", "program": "dft", "energy_above_hull_meV_per_atom": 57, "magnetic_order": "none"}, "notes_on_the_results": {"notes": ["At Au1, a coarser mesh of k-points changes the gradient by 7%.", "By Löwdin's projections in the DFT code, Au1's d orbitals hold 9.64 electrons, and dxy + dx²−y² − (dxz + dyz)/2 − dz² is +0.03, with z along the axis of Vzz; Au2's d orbitals hold 9.63 electrons, and dxy + dx²−y² − (dxz + dyz)/2 − dz² is −0.01, with z along the axis of Vzz. These counts move charge from anions to cations, so they compare only between sites with like neighbours, and to about 0.03 electron. A positive imbalance makes Vzz more positive, but uneven p orbitals, which aren't counted, often outweigh it.", "The gradient at Au1 and Au2 is less sure than the known error says. Those of linear gold(I) were 11 to 38% too small, and those of square-planar gold(III) up to 1.9 mm/s off, most of all where the measured one is near zero.", "At In and Sn, a coarser mesh of k-points may change the gradient by up to a quarter, or by 0.04 × 10²¹ V/m² where it is small."]}, "run_times": {"this_property": ["r²SCAN single point with electric field gradients (6 atoms, 3,087 k-points): 82 s on 4 vCPUs (Intel Xeon).", "r²SCAN single point with electric field gradients on a coarser k-mesh as a check (6 atoms, 1,600 k-points): 42 s on 4 vCPUs (Intel Xeon).", "r²SCAN single point (6 atoms, 576 k-points): 14 s on 4 vCPUs (AMD EPYC).", "Together these used 9.2 vCPU-minutes."]}}